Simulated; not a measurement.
{"material": "amorphous SiO₂/largely crystalline HfO₂ with an oxide layer of 75% La and 25% Tl", "family": "dipole layers between amorphous silica and largely crystalline hafnia", "design": {"dopant": "Tl", "codopant": "La", "share": 75}, "added_cations_1e14_per_cm2": {"La": 5.44, "Tl": 1.81}, "method": "Learned potentials made this structure. NEP89 quenched the two films, and PET-MAD relaxed them, and then, with every mass set to 25 u, melted the middle of the stack at 5000 K, held it at 3200 K for 4.5 ps, cooled it to 1400 K in 9 ps and then to 100 K, and relaxed it. r²SCAN at 500 eV (PAW, Γ point, dipole correction) then relaxed it for up to 12 steps, towards 0.12 eV/Å. Atoms tagged 0 stayed where the potentials put them, and those tagged 2 moved as one body. The undoped stacks' and crystalline oxides' values were calculated beforehand in the DFT code, with the same PAW files. A threshold shift is the vacuum step of a blank, which is the same stack with a layer of HfO₂, less this stack's.", "check_against_measurements": "This method missed its check: for six elements, differences between mean shifts were 0.32 V off, where 0.25 was allowed and predicting no change gives 0.44. That supports a large change's direction, and not its size. The other quantities are unchecked. No measured shift was compared for Tl.", "limits": "There is no silicon channel, gate metal or fixed charge, and the layer was put at the interface by hand. The potentials have no explicit long-range electrostatics. PET-MAD's energies favour large dipoles more than r²SCAN's do, so it probably exaggerates differences between layers. The slab's free faces can set its gap. The melt's height is fixed by an assumed volume for each oxide, which the added thickness mostly repeats.", "note": "This is one small glass. Its step scatters from glass to glass by 0.6 to 1.2 V, depending on the layer, so only the mean of many is a prediction. A state's shares are as the DFT code divides it among the atoms, and another division would give other shares.", "zero_of_the_shifts": "The blank only adds HfO₂ to HfO₂, which should shift nothing, yet its vacuum step lies 0.26 ± 0.05 V from that of the stack with no layer, for an unknown cause. So the zero of these shifts is unsure by about that much, and those from the blank were mostly more negative than the measured ones.", "threshold_shift_of_all_cells_V": {"mean": -0.825, "standard_error": 0.069, "cells": 127, "mean_from_the_stack_with_no_layer": -0.556}, "r2SCAN": {"vacuum_step_hafnia_less_silica_eV": 0.129, "slab_gap_eV": 3.441, "highest_filled_state_shares": {"Si": 0.0, "O": 0.95, "Hf": 0.04, "La": 0.01, "Tl": 0.0}, "lowest_empty_state_shares": {"Si": 0.02, "O": 0.07, "Hf": 0.0, "La": 0.91, "Tl": 0.0}, "threshold_shift_V": -1.37, "largest_force_left_eV_per_angstrom": 0.116, "dopants": {"La": {"effective_coordination_number": 5.12, "oxygen_bond_angstrom": 2.416, "share_of_its_oxygens_on_Si": 0.52, "share_of_its_oxygens_on_Hf": 0.66}, "Tl": {"effective_coordination_number": 7.87, "oxygen_bond_angstrom": 2.973, "share_of_its_oxygens_on_Si": 1.0, "share_of_its_oxygens_on_Hf": 0.11}}, "Si_O_Si_bridges": 40, "oxygens_on_one_Si": 16, "O_O_bonds": 0}, "structure_from_the_learned_potentials": {"cell_angstrom": [10.5, 10.5, 29.0], "elements": "Si Si O O O O Si Si O Si Si Si O O Si O O O O O Si Si Si O Si Si O O Si Si O Si O O O O O Si Si O O O O O O O O O O O Si O Si O O O Si O O O Si O O O O O O O O Si Si O O O O O Hf Hf Hf O O O Hf O O O O O Hf O Hf O Hf O O O O Hf O O Hf O Hf Hf Hf O O Hf Hf O Hf O O O O O Hf O O O O O Hf Hf Hf O Hf O Hf O O O O O O Hf O O O O O Hf O Hf La O Tl O O Tl O O O La O La O La O O La La", "tags": "111011101000100000101010100111110001000011100110010010100101111001100101112111111212122221212121122212221112112222121112212121122211112222221121111111111111111111", "positions_angstrom": [[4.31, 8.887, 12.329], [8.276, 0.952, 9.007], [2.155, 5.864, 9.457], [2.651, 1.291, 7.006], [5.901, 8.684, 12.251], [7.481, 7.678, 15.268], [4.352, 6.173, 13.741], [8.625, 1.405, 5.896], [0.738, 1.374, 14.338], [2.862, 2.906, 6.936], [1.826, 6.92, 8.289], [10.411, 3.842, 5.846], [3.548, 4.96, 12.99], [6.499, 3.457, 7.17], [7.624, 4.631, 7.214], [4.256, 3.054, 6.015], [7.015, 5.874, 6.39], [8.949, 10.359, 5.474], [5.806, 1.774, 13.576], [7.37, 8.236, 5.348], [9.93, 8.558, 12.972], [3.783, 0.12, 7.043], [1.996, 4.189, 9.527], [3.461, 9.398, 6.012], [4.332, 1.176, 13.84], [7.291, 8.768, 8.554], [8.755, 1.414, 7.539], [9.217, 2.88, 13.468], [0.247, 0.188, 10.867], [7.399, 3.857, 10.078], [0.116, 2.584, 16.618], [2.712, 3.659, 12.541], [2.096, 7.242, 5.143], [6.136, 8.044, 7.664], [7.091, 1.838, 5.41], [3.368, 2.301, 13.076], [9.135, 4.276, 6.759], [0.604, 6.722, 5.63], [6.324, 7.329, 6.2], [3.176, 3.6, 8.395], [8.604, 9.367, 13.439], [9.131, 7.159, 12.405], [7.762, 2.288, 9.765], [7.843, 4.937, 8.777], [9.776, 2.42, 5.264], [7.696, 7.807, 9.782], [1.604, 8.344, 9.039], [1.421, 3.504, 6.429], [3.222, 7.095, 7.466], [8.281, 4.563, 11.233], [3.409, 7.758, 5.988], [8.639, 8.682, 7.595], [0.165, 2.342, 13.164], [4.869, 7.239, 5.479], [3.565, 8.849, 10.846], [10.0, 7.893, 5.365], [8.78, 8.806, 5.946], [1.694, 0.156, 10.093], [7.026, 10.352, 8.802], [2.715, 3.676, 10.908], [0.249, 1.118, 15.868], [5.961, 6.032, 13.428], [0.285, 1.492, 11.789], [5.224, 0.85, 6.819], [3.758, 9.966, 8.504], [0.149, 9.266, 11.674], [0.428, 4.059, 9.467], [0.204, 5.249, 5.01], [0.657, 6.54, 7.247], [2.677, 9.456, 9.639], [5.748, 2.313, 6.298], [9.503, 0.284, 9.82], [1.007, 2.638, 20.386], [1.118, 10.41, 16.501], [7.893, 2.528, 23.985], [5.008, 0.537, 18.752], [9.364, 4.179, 19.893], [5.477, 4.254, 19.619], [1.927, 7.801, 19.485], [2.452, 7.522, 17.565], [6.441, 2.481, 20.341], [2.643, 6.033, 23.979], [9.12, 7.961, 19.922], [10.335, 2.531, 23.928], [7.82, 3.806, 15.802], [7.895, 6.027, 23.98], [2.637, 9.532, 23.982], [10.289, 7.784, 21.971], [9.04, 7.78, 23.558], [4.013, 6.045, 15.303], [6.453, 9.528, 22.458], [0.041, 7.983, 18.597], [9.041, 0.777, 23.56], [1.394, 6.036, 20.36], [7.566, 4.275, 22.168], [5.206, 7.528, 17.707], [7.56, 7.812, 18.734], [3.787, 0.779, 23.558], [5.039, 0.778, 21.973], [7.568, 0.776, 22.172], [7.315, 7.785, 13.352], [5.04, 7.777, 21.971], [3.787, 7.781, 23.555], [3.789, 4.28, 23.56], [7.209, 0.751, 19.479], [6.425, 9.539, 20.391], [2.146, 0.724, 18.926], [1.204, 6.033, 22.452], [5.542, 7.857, 19.651], [7.157, 1.16, 17.609], [6.453, 6.027, 22.457], [7.567, 7.779, 22.17], [5.039, 4.278, 21.975], [10.29, 0.779, 21.972], [6.209, 6.007, 20.333], [10.336, 6.032, 23.925], [3.886, 6.037, 17.305], [2.511, 4.504, 17.473], [3.75, 2.988, 19.831], [2.317, 7.783, 22.164], [2.318, 0.782, 22.166], [1.062, 9.467, 20.428], [6.452, 2.525, 22.458], [8.484, 2.481, 17.126], [1.201, 9.533, 22.453], [7.853, 4.092, 18.556], [3.748, 0.98, 20.064], [10.331, 9.533, 23.927], [1.204, 2.531, 22.455], [2.642, 2.532, 23.984], [0.235, 4.468, 18.571], [8.977, 10.092, 19.766], [8.977, 6.02, 20.301], [9.15, 2.01, 19.215], [5.078, 9.528, 23.925], [9.04, 4.276, 23.555], [5.084, 2.528, 23.932], [5.086, 6.032, 23.931], [7.888, 9.528, 23.99], [2.318, 4.281, 22.168], [3.684, 8.844, 19.692], [2.134, 4.315, 19.44], [10.29, 4.277, 21.97], [0.216, 0.772, 19.812], [3.404, 10.002, 17.079], [3.764, 7.59, 13.158], [5.126, 6.294, 10.127], [1.178, 3.677, 13.107], [9.192, 0.674, 16.071], [4.783, 1.731, 10.462], [3.961, 0.813, 15.354], [3.978, 10.32, 12.955], [5.859, 3.918, 10.454], [9.68, 8.653, 16.196], [3.764, 5.686, 19.452], [7.144, 3.589, 13.576], [9.62, 6.317, 16.458], [7.363, 6.011, 17.044], [0.336, 8.219, 14.234], [5.415, 4.69, 17.692], [9.448, 6.221, 10.234], [0.626, 4.846, 16.177]]}, "structure_after_r2SCAN": {"cell_angstrom": [10.5, 10.5, 29.0], "elements": "Si Si O O O O Si Si O Si Si Si O O Si O O O O O Si Si Si O Si Si O O Si Si O Si O O O O O Si Si O O O O O O O O O O O Si O Si O O O Si O O O Si O O O O O O O O Si Si O O O O O Hf Hf Hf O O O Hf O O O O O Hf O Hf O Hf O O O O Hf O O Hf O Hf Hf Hf O O Hf Hf O Hf O O O O O Hf O O O O O Hf Hf Hf O Hf O Hf O O O O O O Hf O O O O O Hf O Hf La O Tl O O Tl O O O La O La O La O O La La", "tags": "111011101000100000101010100111110001000011100110010010100101111001100101112111111212122221212121122212221112112222121112212121122211112222221121111111111111111111", "positions_angstrom": [[4.127, 9.155, 12.221], [8.247, 0.97, 9.005], [2.117, 5.881, 9.466], [2.651, 1.291, 7.006], [5.722, 9.075, 12.02], [6.939, 8.182, 14.891], [4.294, 6.436, 13.56], [8.625, 1.405, 5.896], [0.546, 1.78, 14.356], [2.862, 2.906, 6.936], [1.826, 6.92, 8.289], [10.411, 3.842, 5.846], [3.379, 5.267, 12.856], [6.499, 3.457, 7.17], [7.624, 4.631, 7.214], [4.256, 3.054, 6.015], [7.015, 5.874, 6.39], [8.949, 10.359, 5.474], [5.621, 1.916, 13.251], [7.37, 8.236, 5.348], [9.902, 8.654, 12.903], [3.783, 0.12, 7.043], [1.99, 4.194, 9.492], [3.461, 9.398, 6.012], [4.164, 1.384, 13.713], [7.291, 8.768, 8.554], [8.755, 1.414, 7.539], [9.076, 3.116, 13.316], [0.231, 0.29, 10.859], [7.437, 3.895, 10.072], [-0.343, 2.919, 16.608], [2.591, 3.9, 12.493], [2.096, 7.242, 5.143], [6.136, 8.044, 7.664], [7.091, 1.838, 5.41], [3.18, 2.604, 13.196], [9.135, 4.276, 6.759], [0.604, 6.722, 5.63], [6.324, 7.329, 6.2], [3.176, 3.6, 8.395], [8.59, 9.56, 13.235], [9.088, 7.292, 12.312], [7.714, 2.322, 9.723], [7.843, 4.937, 8.777], [9.776, 2.42, 5.264], [7.663, 7.834, 9.809], [1.545, 8.378, 8.949], [1.421, 3.504, 6.429], [3.222, 7.095, 7.466], [8.372, 4.595, 11.18], [3.409, 7.758, 5.988], [8.639, 8.682, 7.595], [0.037, 2.592, 13.051], [4.869, 7.239, 5.479], [3.366, 8.904, 10.795], [10.0, 7.893, 5.365], [8.78, 8.806, 5.946], [1.607, 0.262, 9.961], [7.026, 10.352, 8.802], [2.72, 3.741, 10.874], [-0.222, 1.51, 15.774], [5.852, 6.291, 13.025], [0.248, 1.607, 11.769], [5.224, 0.85, 6.819], [3.758, 9.966, 8.504], [0.222, 9.365, 11.659], [0.434, 4.036, 9.364], [0.204, 5.249, 5.01], [0.657, 6.54, 7.247], [2.568, 9.527, 9.558], [5.748, 2.313, 6.298], [9.442, 0.32, 9.863], [0.451, 3.133, 20.023], [0.518, 10.74, 16.444], [7.303, 3.028, 23.633], [4.467, 0.983, 18.497], [8.715, 4.735, 19.606], [4.907, 4.737, 19.297], [1.294, 8.262, 19.15], [1.83, 7.979, 17.226], [5.812, 2.955, 20.008], [2.053, 6.533, 23.626], [8.429, 8.46, 19.593], [9.745, 3.031, 23.576], [7.574, 4.278, 15.507], [7.305, 6.527, 23.628], [2.046, 10.032, 23.63], [9.698, 8.284, 21.619], [8.45, 8.28, 23.206], [4.176, 6.304, 15.136], [5.863, 10.028, 22.105], [-0.601, 8.417, 18.319], [8.45, 1.277, 23.208], [0.785, 6.496, 20.009], [6.976, 4.774, 21.816], [4.539, 8.064, 17.356], [6.95, 8.256, 18.322], [3.197, 1.279, 23.206], [4.449, 1.278, 21.621], [6.978, 1.276, 21.82], [7.142, 8.132, 13.033], [4.449, 8.277, 21.619], [3.197, 8.281, 23.203], [3.199, 4.78, 23.207], [6.618, 1.23, 19.164], [5.905, 9.971, 20.048], [1.635, 1.226, 18.638], [0.613, 6.533, 22.1], [4.934, 8.343, 19.303], [6.613, 1.663, 17.294], [5.863, 6.527, 22.104], [6.977, 8.279, 21.818], [4.449, 4.778, 21.623], [9.7, 1.279, 21.62], [5.576, 6.519, 19.989], [9.746, 6.532, 23.573], [3.281, 6.491, 16.978], [1.835, 5.041, 17.038], [3.155, 3.538, 19.431], [1.727, 8.283, 21.811], [1.728, 1.282, 21.814], [0.479, 9.976, 20.072], [5.862, 3.025, 22.106], [8.003, 2.934, 16.942], [0.61, 10.032, 22.1], [7.199, 4.603, 18.269], [3.194, 1.566, 19.753], [9.741, 10.032, 23.575], [0.614, 3.031, 22.102], [2.052, 3.032, 23.631], [-0.443, 4.976, 18.241], [8.413, 10.592, 19.346], [8.31, 6.544, 20.074], [8.51, 2.541, 19.007], [4.488, 10.028, 23.573], [8.45, 4.776, 23.203], [4.494, 3.028, 23.579], [4.496, 6.532, 23.579], [7.298, 10.028, 23.638], [1.728, 4.781, 21.816], [3.077, 9.276, 19.327], [1.497, 4.801, 19.034], [9.7, 4.777, 21.617], [-0.336, 1.265, 19.442], [2.937, 10.305, 16.891], [3.677, 7.881, 13.12], [5.098, 6.351, 10.163], [1.006, 3.95, 12.888], [8.691, 1.146, 15.773], [4.813, 1.768, 10.52], [3.883, 0.97, 15.213], [3.692, 10.602, 12.752], [5.944, 3.994, 10.608], [9.197, 9.073, 15.989], [3.124, 6.181, 19.052], [6.959, 3.777, 13.311], [8.94, 6.78, 16.18], [6.659, 6.466, 16.614], [0.186, 8.31, 14.233], [4.78, 5.128, 17.398], [9.491, 6.268, 10.243], [-0.16, 5.236, 15.812]]}, "run_times": ["melt and quench of 2 cells with the learned potential PET-MAD, 64 runs (162 atoms): 4,202 to 8,250 s each on 4 vCPUs (AMD EPYC).", "r²SCAN relaxation, 127 runs (162 atoms): 141 to 1,299 s each on 16 vCPUs (AMD EPYC, Intel Xeon).", "HSE06 single point, 4 runs (162 atoms): 503 to 770 s each on 16 vCPUs (AMD EPYC, Intel Xeon)."]}